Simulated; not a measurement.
{"formula": "TaNbIrPt", "space_group": "Pmmm", "property": "Bader charges", "method": {"name": "r²SCAN, with Bader's analysis of the density", "program": "our DFT code", "known_error": "In our tests on over 100 crystals, our DFT code's and VASP's mean charges of an element differed by 0.01 e in the median, and by about 0.3 e at most, in perchlorates, where our DFT code's match a calculation with all the electrons."}, "notes": ["A Bader charge is not an oxidation state: in a salt it's usually smaller, and in an alloy it also counts how the atoms share the space.", "Our own script averages the atoms' charges, and gives any maximum of the density on a bond between two like atoms of a non-metal or metalloid to those atoms.", "Electrons between the atoms, as in an electride, count as an atom's unless the density has a maximum there.", "The values leave out spin–orbit coupling."], "structure": {"cell": {"a": 3.987, "b": 4, "c": 4.001}, "sites": [["Ta", "1a", 0, 0, 0], ["Nb", "1g", 0, 0.5, 0.5], ["Ir", "1d", 0.5, 0, 0.5], ["Pt", "1f", 0.5, 0.5, 0]], "relaxed_in": "r²SCAN", "starting_structure": "a calculated one from the Alexandria database"}, "values": {"mean_charges_e": {"Ta": 1.25, "Nb": 1.16, "Ir": -1.16, "Pt": -1.26}, "mean_basin_volumes_Å3": {"Ta": 13.2, "Nb": 12.8, "Ir": 18.9, "Pt": 18.9}}, "ground_state": {"method": "r²SCAN", "program": "our DFT code", "energy_above_hull_meV_per_atom": 4, "magnetic_order": "none"}, "run_times": {"this_property": ["Our DFT code, r²SCAN single point with Bader charges (4 atoms, 3,168 k-points): 32 s on 4 vCPUs (AMD EPYC)."]}}